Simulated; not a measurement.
{"formula": "BaZnP2O7", "space_group": "P-1", "property": "doping limits", "method": {"name": "r²SCAN supercells of the charged native defects, at one k-point, corrected for their size, and set against HSE06's band edges", "program": "VASP 6.6.1, with our DFT code for the band edges and the permittivity, and pydefect 0.10.1 for the correction", "known_error": "Where two crystals' limits differed by 0.75 eV or more, the one with the lower value had reached the higher measured carrier density in 26 of 26 p-type pairs, mostly against three oxides, and 36 of 47 n-type ones, and in wide gaps the limits can be too hopeful by 0.7 eV or more."}, "notes": ["A limit is the Fermi level at which the first of these native defects costs nothing, and says nothing of whether a dopant dissolves or is shallow.", "The remaining notes are on the crystal's structure and ground state.", "The gap in r²SCAN is typically 20 to 30% too narrow, by our tests."], "caution": "Some of these results are doubtful; see the notes after them.", "values": {"host_band_gap_eV": 6.51, "p_type_limit_above_valence_band_eV": 1.16, "n_type_limit_below_conduction_band_eV": null, "growth_for_these_limits": "the best for each doping", "are_only_lower_bounds": true}, "structure": {"cell": {"a": 5.311, "b": 7.357, "c": 7.595, "alpha": 102.57, "beta": 92.5, "gamma": 94.11}, "sites": [["Ba", "2i", 0.2018, 0.2765, 0.4317], ["Zn", "2i", 0.2007, 0.1119, 0.8946], ["P", "2i", 0.2972, 0.7689, 0.2855], ["P", "2i", 0.2949, 0.6887, 0.8998], ["O", "2i", 0.0677, 0.8857, 0.2974], ["O", "2i", 0.1112, 0.8447, 0.9061], ["O", "2i", 0.2153, 0.5218, 0.7534], ["O", "2i", 0.2702, 0.6275, 0.0901], ["O", "2i", 0.2951, 0.6521, 0.426], ["O", "2i", 0.4315, 0.2311, 0.1031], ["O", "2i", 0.4559, 0.1087, 0.7033]], "relaxed_in": "r²SCAN", "starting_structure": "a measured one from the Crystallography Open Database"}, "ground_state": {"method": "r²SCAN", "program": "our DFT code", "energy_above_hull_meV_per_atom": 0, "magnetic_order": "none"}, "notes_on_the_results": {"notes": ["The limits are from vacancies of Ba, Zn, P and O; the vacancy of a whole P₂O₇ ion; interstitial Ba, Zn, P and O; the antisites O on Ba, O on Zn, O on P, Ba on O, Zn on O, P on O, P on Zn and Zn on P. Of the sites of O, only three were calculated. Net charges are in brackets, with any spin. With its electrons paired, each is taken at its usual charges, or, if it has none, at growing charges of both signs, up to one that is too great for it, and beyond 4 only as far as its ions' full charges lead. Unpaired electrons are tried where one of those states has a level for them. A listed state needn't be the defect's stable one anywhere in the gap, and at a high charge may include carriers that the host traps beside it. No molecular ion was calculated as an interstitial. The supercell has 88 atoms, and its images lie 10.3 Å apart. There, at one mean-value k-point, away from Γ, VASP relaxed 163 defect structures with PBEsol, and then, with r²SCAN, each defect's best at each charge that it held. A relaxation stops, often at its first step in the second functional, once it is predicted to gain under 4 meV more in the first or 8 meV in the second, and that gain is counted. One that runs out of steps may have up to 50 meV left. The size correction (after Kumagai and Oba) uses a static permittivity of 7.0 to 10.5 by axis.", "Aligned by the mean electrostatic potential, HSE06's valence-band top lies 0.87 eV below r²SCAN's, and its conduction-band bottom 0.40 eV above r²SCAN's, whose gap is 5.24 eV with the supercell's settings. The chemical potentials are bounded by the crystal's competing phases, calculated in our DFT code with r²SCAN at 0 K, and by O₂ at 1000 K and 1 bar, with free energies from CODATA and the NIST-JANAF tables. Any lower form of its own formula is ignored.", "p-type limit: 1.16 eV, counted from the valence-band top into the gap. With the Fermi level there, the O vacancy (2+) costs nothing. This is in the growth that favours p-type doping most, with chemical potentials, counted from the elements at 0 K, of −7.96 eV for Ba, −3.14 eV for Zn, −5.04 eV for P and −1.10 eV for O, in equilibrium with O₂ gas at 1000 K and 1 bar, solid BaP₂O₆ from the Materials Project and solid Zn₂P₂O₇ from the Materials Project.", "In that growth, with the Fermi level at the valence-band top, the formation energies, in the order in which the donors would pin it, are −2.32 eV for the O vacancy (2+), −2.00 eV for P on Zn (3+), −1.98 eV for Zn on O (4+), −0.97 eV for interstitial Zn (2+), −0.85 eV for Ba on O (4+), −0.07 eV for P on Zn (2+, spin 1/2), 0.53 eV for P on O (5+), 0.89 eV for Zn on O (2+), 1.35 eV for Zn on O (3+, spin 1/2), 2.92 eV for P on O (4+, spin 1/2), 3.02 eV for Ba on O (3+, spin 1/2), 3.24 eV for P on O (3+), 2.44 eV for interstitial Ba (2+), 4.08 eV for Ba on O (2+), 2.30 eV for the O vacancy (+, spin 1/2), 5.12 eV for O on P (2+, spin 1/2), 5.86 eV for P on O (2+, spin 1/2), 3.35 eV for interstitial Zn (+, spin 1/2), 5.48 eV for Zn on O (+, spin 1/2), 5.66 eV for interstitial Ba (+, spin 1/2), 6.46 eV for O on Ba (+, spin 1/2), 6.99 eV for P on O (+) and 7.05 eV for O on P (+). Where a defect costs more at a greater charge, by these energies it never takes that charge with the Fermi level in the gap. For the P₂O₇ vacancy (4+), interstitial P (5+), a lower form of Zn on O (4+) and a lower form of P on O (5+) there is only a rough estimate from PBEsol, by which each would pin the Fermi level later. Around the O vacancy (2+), one P atom nearby moves 1.2 Å away from the site, and then has 4 O at 1.48 to 1.66 Å.", "n-type limit: not settled, since a calculation gave no energy for the P vacancy (5−), which might pin first. The structures that did settle put it at 1.66 eV or more, counted from the conduction-band bottom into the gap. With the Fermi level at that value, the Zn vacancy (2−) costs nothing. This is with chemical potentials, counted from the elements at 0 K, of −4.74 eV for Ba, −0.42 eV for Zn, −0.29 eV for P and −3.31 eV for O, in equilibrium with solid BaZn₂(PO₄)₂ from the Materials Project, solid Ba₂P₂O₇ from the Materials Project and solid ZnP₂ from the Materials Project.", "In that growth, with the Fermi level at the conduction-band bottom, the formation energies, in the order in which the acceptors would pin it, are −3.31 eV for the Zn vacancy (2−), −3.15 eV for the Ba vacancy (2−), −3.80 eV for O on Ba (4−), −1.70 eV for interstitial O (2−), −2.02 eV for Zn on P (3−), −1.23 eV for O on Zn (4−), −0.65 eV for O on Ba (3−, spin 1/2), −0.03 eV for P on O (−), 0.06 eV for P on O (2−, spin 1/2), 0.22 eV for P on O (3−), 0.23 eV for O on Zn (3−, spin 1/2), 0.74 eV for Zn on O (4−), 0.59 eV for Zn on O (2−), 0.97 eV for Zn on O (3−, spin 1/2), 1.85 eV for O on P (5−), 1.04 eV for Zn on P (2−, spin 1/2), 3.50 eV for O on P (4−, spin 1/2), 1.89 eV for O on Zn (2−), 2.10 eV for O on Ba (2−), 1.99 eV for interstitial O (−, spin 1/2), 6.15 eV for O on P (3−), 2.14 eV for Zn on O (−, spin 1/2), 2.28 eV for the Zn vacancy (−, spin 1/2), 2.73 eV for the Ba vacancy (−, spin 1/2), 8.46 eV for O on P (2−, spin 1/2), 5.49 eV for O on Zn (−, spin 1/2), 7.06 eV for O on Ba (−, spin 1/2) and 11.73 eV for O on P (−). Where a defect costs more at a greater charge, by these energies it never takes that charge with the Fermi level in the gap. For a lower form of O on Zn (4−), O on P (7−), Ba on O (2−) and Ba on O (4−) there is only a rough estimate from PBEsol, by which each would pin the Fermi level later. Around the Zn vacancy (2−), its 5 nearest O (at first 1.96 to 2.28 Å away) move about 0.25 Å outwards.", "HSE06 often falls short in a gap this wide. DD-RSH-CAM, a hybrid whose exact exchange follows the crystal's screening in r²SCAN, puts the band edges 9.0 eV apart, by our DFT code and without spin–orbit coupling. In oxides that is often 0.5 eV or more too wide. With its edges in place of HSE06's, the same defects would give a p-type limit of 2.86 eV. That can't be trusted across so large a difference, but the limits from HSE06 are probably too hopeful.", "O on Ba (2+), O on Zn (2+), O on Zn (+), O on P (3+), P on O (7+) and P on O (6+) are left out, since each doesn't hold that charge here, and takes electrons from the valence band or from distant atoms. Whether a defect holds a charge was tested only in PBEsol or r²SCAN, so a state that is left out might be held with the Fermi level between r²SCAN's band edge and HSE06's. One of the runs for each of O on P (+), O on P (−) and O on P (7−) gave no usable energy, so a cheaper form may have been missed. A hole or an electron in a wide orbital that is made of a band's own states is taken to move with that band's edge from r²SCAN to HSE06. The formation energies above include that change, which is 0.87 eV for O on Ba (+, spin 1/2), 0.87 eV for the Ba vacancy (−, spin 1/2) and 0.87 eV for the Zn vacancy (−, spin 1/2)."]}, "run_times": {"this_property": ["Our DFT code, r²SCAN single point (22 atoms, 36 k-points): 15 s on 4 vCPUs (AMD EPYC).", "Our DFT code, HSE06 single point with band energies (22 atoms, 24 k-points, bands at 1 k-point): 89 s on 16 vCPUs (AMD EPYC).", "Our DFT code, r²SCAN single point with band energies (22 atoms, 72 k-points, bands at 4 k-points): 10 s on 16 vCPUs (AMD EPYC).", "Our DFT code, r²SCAN DFPT Γ-point phonons, permittivity and Born charges with their ground state (22 atoms, 36 k-points, further k-points of its own for the field's response): 50 s on 16 vCPUs (AMD EPYC).", "pydefect, finite-size charge corrections, 210 runs: 2 to 4 s each on 4 vCPUs, summing to 7.9 min.", "Our DFT code, r²SCAN DFPT permittivity and Born charges with their ground state (22 atoms, 36 k-points, further k-points of its own for the field's response): 19 s on 16 vCPUs (AMD EPYC).", "Our DFT code, RPA@r²SCAN dielectric matrix at one q-point with its ground state (22 atoms, 2 k-points, 1,203 empty bands, 150 eV screening cutoff): 25 s on 16 vCPUs (AMD EPYC).", "Our DFT code, DD-RSH-CAM single point (22 atoms, 24 k-points): 1.7 min on 16 vCPUs (AMD EPYC).", "Our DFT code, DD-RSH-CAM's screened stand-in single point with band energies (22 atoms, 24 k-points, bands at 1 k-point): 2.0 min on 16 vCPUs (AMD EPYC).", "Its runs, timed or not, include those on the perfect crystal, and any on an element, but not those behind its hull of competing phases."]}}